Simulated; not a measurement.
{"material": "A free film of polar orthorhombic (Pca2₁) Hf0.5Zr0.5O2 with (101) faces, 8 layers of cations thick, at its crystal's own lattice, with 1 × (F⁻ added on the polarisation's positive face and H⁺ added on its negative one) in the cell", "series": ["A free film of polar orthorhombic (Pca2₁) Hf0.5Zr0.5O2 with (101) faces, 8 layers of cations thick, at its crystal's own lattice. What changes is what cancels the polarisation's bound charge.", "A free film of a compound in the phase polar orthorhombic (Pca2₁) with (101) faces, 8 layers of cations thick, at its crystal's own lattice, with 1 × (F⁻ added on the polarisation's positive face and H⁺ added on its negative one) in the cell. What changes is the compound."], "method": "Plane-wave PAW DFT in VASP 6.6.1, with static nuclei and a 600 eV cutoff, on a neutral periodic film of Zr8Hf8O32HF with 14 Å of vacuum and a dipole correction. It was cut from the crystal's r²SCAN+rVV10 structure (indexed on a cell of 5.248, 5.039 and 5.061 Å at 90.0°, 90.2° and 90.0°), with a face of 5.039 × 7.304 Å at 90.0°. Hf and Zr fill alternate planes, which cross the film. Energies are on a 2×1 k-mesh that is shifted off Γ. Levels are on a 2×2 one with Γ, which can miss a band's edge, and so are HSE06's energies, as differences from r²SCAN+rVV10's. One-shot HSE06 is HSE06's energy and levels on r²SCAN+rVV10's orbitals, without self-consistency. There is no vibrational energy, substrate or electrode. The learned potential PET-MAD, with an electrostatic term of ours, relaxed 738 arrangements of a face on 1 cut of the crystal, with the inside held, and then 41 whole films. With its steps, r²SCAN+rVV10 relaxed 3 structures, and this is the lowest that keeps the phase. The others ended +0.02 and +0.24 eV from it. No larger cell was searched, and no other phase unless the film fell into it. Every atom was free, with no symmetry. The other functionals' values are single points on that structure and on its crystal's. By our own marks, a film keeps its phase if at most a twentieth of its middle layers' bonds break, as few are new, and as vectors they lie within 0.35 Å of the crystal's on average. A bond that moves by over 1.2 Å counts as broken.", "known_errors": ["We have no measured energy for this sort of ending.", "The crystals' ionisation energies in HSE06, one-shot or self-consistent, against 9 from photoemission on oxides and GaN: 7% off on average (our mark is 10%), and 3 are too large in size; the changes between them are 71% off (mark 50%), and 24 of 27 go the right way. This missed our marks.", "A search with twice the effort, from another seed, found a lower form, by over 0.02 J/m², in 3 of 34 films with an ending or moved ions that keep their phase. The largest gain was 0.09 J/m², or 8% of their mean surface energy.", "The records give the forms so found, but a film with no such start may have missed as much.", "With hydrogen on the faces, the levels depend on which of several nearly tied arrangements is lowest. In 33 of our first 94 watered films with several forms, those within 0.1 eV of each other differed by over 0.5 eV in the vacuum's step, and by up to 1.9 eV, or 30% of an ionisation energy.", "In PBEsol, Quantum ESPRESSO's energies for each area differ from VASP's by 1.1% on average, in 82 of our bare films.", "On average over the 306 of our bare Hf0.5Zr0.5O2 films that had both, one-shot HSE06 differs from self-consistent HSE06 by 0.2% in the energy for each area, +0.05 eV (+0.6%) in the ionisation energy and +0.13 eV (+2.4%) in the gap."], "doubts": ["Some of these results are doubtful; see the notes after them."], "thickness_at_the_crystal's_density_nm": 1.45, "r²SCAN+rVV10_phase": "Of the 81 bonds that its middle has as cut, it has broken 0, and it has made 0 new. As vectors they lie 0.12 Å from the crystal's. The coordination there is 6.8. So it keeps its phase.", "energies": {"about": "The film's energy over that of its crystal and the gases, for the area of its two faces, so it's their mean. The cell takes up 1 HF, as free molecules at 0 K.", "surface_energy_J_per_m2": {"r²SCAN+rVV10": 1.363, "r²SCAN": 1.147, "PBEsol": 1.097, "LDA": 1.277, "one-shot HSE06": 1.088, "HSE06": 1.085, "spread_as_percent_of_the_main_value": 20}, "the_compound's_usual_phase": "monoclinic (P2₁/c)", "the_film's_energy_over_that_phase's_crystal_and_the_gases_meV_per_cation": {"r²SCAN+rVV10": 430.0, "r²SCAN": 384.1, "PBEsol": 370.3, "LDA": 409.9, "one-shot HSE06": 378.7, "HSE06": 378.0}, "its_own_crystal's_part_of_that_meV_per_cation": {"r²SCAN+rVV10": 38.7, "r²SCAN": 54.6, "PBEsol": 55.2, "LDA": 43.3, "one-shot HSE06": 66.1, "HSE06": 66.5}, "energy_of_the_change_from_the_bare_film_eV": {"for": "each pair of charges", "r²SCAN+rVV10": -3.878, "r²SCAN": -3.691, "PBEsol": -3.373, "LDA": -3.579, "one-shot HSE06": -3.283, "HSE06": -3.266, "methods_agree_on_the_sign": "yes"}}, "r²SCAN+rVV10_stress": {"about": "The film's stress beyond its crystal's, as the mean of its two faces. It's positive where a face would shrink, and x is along the cell's first axis.", "surface_stress_N_per_m": {"xx": 0.88, "yy": 5.5, "xy": -1.4}}, "r²SCAN+rVV10_polarisation": {"the_crystal's_bound_charge_by_formal_charges": "0.87 e on each face of the cell (38 μC/cm²), positive on the bottom", "opposite_charge_of_the_moved_ions_e": 1, "cations'_mean_shift_against_the_anions_along_x_y_and_the_normal_A": {"in_the_crystal": [0.0, -0.211, -0.197], "in_the_film's_middle": [0.002, -0.236, -0.232]}, "about_that_shift": "The film's is the crystal's, plus the mean change in each middle cation's offset from the centre of the 8 anions that are its nearest in the unstrained crystal.", "that_shift_in_the_middle_along_the_crystal's_as_percent_of_it": 115}, "levels_eV": {"the_top's_vacuum_over_the_bottom's": {"r²SCAN+rVV10": -0.84, "r²SCAN": -0.85, "PBEsol": -0.79, "LDA": -0.78, "HSE06": -0.95}, "about_the_edges": "Against the vacuum beside each face. The film's own edges are its last filled and first empty levels, wherever in the film they lie. The crystal's edges are those of the bulk, placed by the mean potential at the middle layers' cations, so they leave out surface states and confinement.", "the_film's_own_edges": {"r²SCAN+rVV10": {"top": {"ionisation_energy": 6.08, "electron_affinity": 1.73}, "bottom": {"ionisation_energy": 6.92, "electron_affinity": 2.57}, "gap": 4.35}, "one-shot HSE06": {"top": {"ionisation_energy": 6.82, "electron_affinity": 1.32}, "bottom": {"ionisation_energy": 7.66, "electron_affinity": 2.17}, "gap": 5.49}, "HSE06": {"top": {"ionisation_energy": 6.68, "electron_affinity": 1.38}, "bottom": {"ionisation_energy": 7.62, "electron_affinity": 2.33}, "gap": 5.3}}, "the_crystal's_edges": {"r²SCAN+rVV10": {"top": {"ionisation_energy": 6.15, "electron_affinity": 1.65}, "bottom": {"ionisation_energy": 6.99, "electron_affinity": 2.49}, "gap": 4.5}, "one-shot HSE06": {"top": {"ionisation_energy": 6.89, "electron_affinity": 1.17}, "bottom": {"ionisation_energy": 7.74, "electron_affinity": 2.01}, "gap": 5.72}, "HSE06": {"top": {"ionisation_energy": 6.78, "electron_affinity": 1.14}, "bottom": {"ionisation_energy": 7.72, "electron_affinity": 2.09}, "gap": 5.63}}, "change_in_the_crystal's_ionisation_energy_from_the_bare_film_as_the_faces'_mean": {"r²SCAN+rVV10": -0.09, "one-shot HSE06": -0.1, "HSE06": -0.11, "methods_agree_on_the_sign": "yes"}}, "r²SCAN+rVV10_structure": {"about": "Coordinations are Hoppe's effective ones, with their weighted bond lengths. An anion's charge is Bader's, with its hydrogens'. A face's anions are those down to 1.2 Å under its outer layer of cations.", "space_group_within_0.05_A": "P1", "its_cut_leaves_two_like_faces": false, "the_crystal": {"coordination": 6.8, "bond_A": 2.139, "bader_charge_e": 2.67, "anions": ["4 O on 3 cations at 2.11 Å, -1.33 e", "4 O on 4 cations at 2.18 Å, -1.34 e"]}, "layers_of_cations_from_the_top": {"coordination": [5.0, 6.5, 6.8, 6.8, 6.7, 6.8, 6.6, 5.1], "bond_A": [2.071, 2.134, 2.139, 2.141, 2.142, 2.152, 2.161, 2.065], "bader_charge_e": [2.6, 2.67, 2.67, 2.67, 2.67, 2.67, 2.66, 2.62]}, "spacings_between_them_A": [1.631, 1.907, 1.784, 1.827, 1.819, 1.831, 1.664], "their_changes_from_the_crystal's_percent": [-10.3, 4.9, -1.9, 0.5, 0.0, 0.7, -8.5], "each_face's_anions_and_any_foreign_ones_inside": {"top": ["1 O on 2 cations at 1.98 Å, -1.24 e", "3 O on 3 cations at 2.15 Å, -1.32 e", "1 OH on 2 cations at 2.23 Å, -0.71 e"], "bottom": ["1 F on 2 cations at 2.25 Å, -0.77 e", "1 O on 2 cations at 2.02 Å, -1.27 e", "3 O on 3 cations at 2.16 Å, -1.32 e"]}, "cell_A": [[5.039, 0.0, 0.0], [0.0, 7.304, 0.0], [0.0, 0.0, 28.6]], "fractional_positions": {"H": "0.0909 0.9775 0.7550", "O": "0.8985 0.9780 0.7532; 0.5671 0.4674 0.7248; 0.0652 0.6041 0.7169; 0.4621 0.9951 0.7163; 0.0622 0.2275 0.6859; 0.4568 0.7265 0.6573; 0.9176 0.8567 0.6551; 0.5284 0.2492 0.6528; 0.9316 0.4914 0.6219; 0.5401 0.9871 0.5938; 0.0740 0.1156 0.5913; 0.4626 0.5058 0.5899; 0.0701 0.7525 0.5590; 0.4563 0.2464 0.5298; 0.9193 0.3770 0.5270; 0.5369 0.7641 0.5268; 0.9172 0.0140 0.4971; 0.5408 0.5037 0.4662; 0.0818 0.6435 0.4654; 0.4521 0.0249 0.4625; 0.0842 0.2721 0.4345; 0.9084 0.9158 0.4039; 0.4564 0.7718 0.4034; 0.5464 0.2792 0.3958; 0.9103 0.5434 0.3769; 0.0782 0.1974 0.3410; 0.4419 0.5554 0.3380; 0.5479 0.0253 0.3314; 0.0974 0.8390 0.3194; 0.8613 0.5419 0.2857; 0.4082 0.3146 0.2716; 0.3596 0.8197 0.2450", "Hf": "0.7124 0.2142 0.7156; 0.2547 0.4766 0.6640; 0.7281 0.7275 0.5954; 0.2643 0.9893 0.5321; 0.7304 0.2453 0.4674; 0.2682 0.5051 0.4072; 0.7483 0.7662 0.3472; 0.2523 0.0517 0.2801", "Zr": "0.7362 0.7413 0.7135; 0.2675 0.9993 0.6510; 0.7322 0.2643 0.5863; 0.2652 0.5206 0.5248; 0.7305 0.7823 0.4618; 0.2659 0.0445 0.3948; 0.7194 0.3161 0.3267; 0.2429 0.5921 0.2774", "F": "0.8913 0.1407 0.2592"}}, "notes_on_the_results": {"doubts": ["The bare film that its change counts from is only metastable, 0.21 J/m² over one that has left the phase, in r²SCAN+rVV10."]}, "run_times": ["a crystal's r²SCAN+rVV10 relaxation in VASP, with steps from PET-MAD, 2 runs (12 atoms): 255 to 281 s each on 16 vCPUs (AMD EPYC, Intel Xeon).", "a search of the faces with the learned potential PET-MAD, 5 runs (48 to 50 atoms): 215 to 352 s each on 16 vCPUs (AMD EPYC, Intel Xeon).", "a film's r²SCAN+rVV10 relaxation in VASP, with steps from PET-MAD, 8 runs (48 to 50 atoms): 360 to 1,364 s each on 16 vCPUs (AMD EPYC, Intel Xeon).", "relaxations with the learned potential PET-MAD, 5 runs (48 to 50 atoms): 31 to 87 s each on 8 vCPUs (AMD EPYC, Intel Xeon).", "a film's single points in VASP, in r²SCAN+rVV10, r²SCAN, PBEsol and the LDA, with Bader's charges by critic2, 2 runs (48 to 50 atoms): 817 to 1,227 s each on 16 vCPUs (AMD EPYC, Intel Xeon).", "a film's one-shot HSE06 single point in VASP, after one in r²SCAN+rVV10, 2 runs (48 to 50 atoms): 612 to 623 s each on 16 vCPUs (AMD EPYC).", "a film's HSE06 single point in VASP, after one in r²SCAN+rVV10, 2 runs (48 to 50 atoms): 4,623 to 5,408 s each on 32 vCPUs (AMD EPYC, Intel Xeon).", "a crystal's single points in VASP, in r²SCAN+rVV10, r²SCAN, PBEsol and the LDA, with Bader's charges by critic2 (12 atoms): 143 s on 8 vCPUs (Intel Xeon).", "a crystal's one-shot HSE06 single point in VASP, after one in r²SCAN+rVV10, 3 runs (12 atoms): 174 to 288 s each on 8 vCPUs (AMD EPYC).", "a crystal's HSE06 single point in VASP, after one in r²SCAN+rVV10, 3 runs (12 atoms): 929 to 1,161 s each on 32 vCPUs (AMD EPYC).", "a crystal's single points in VASP, in r²SCAN+rVV10, r²SCAN, PBEsol and the LDA, with Bader's charges by critic2, 2 runs (12 atoms): 169 to 322 s each on 16 vCPUs (AMD EPYC).", "a molecule's r²SCAN+rVV10 relaxation in VASP, and its single points in the other functionals (2 atoms): 496 s on 16 vCPUs (AMD EPYC)."]}